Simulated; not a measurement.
{"formula": "Tl4PuO5", "space_group": "I4/m", "property": "altermagnetism and spin splitting", "method": {"name": "r²SCAN+U (U = 1 eV on Pu)", "program": "dft", "known_error": "Its classing of a given order agreed with a second analysis for all 137 antiferromagnets in our tests, so it is as sure as the calculated order and structure."}, "notes": ["The values leave out spin–orbit coupling.", "The remaining notes are on the crystal's structure and ground state.", "The moments on plutonium are the spins alone, without the orbital moment, which opposes the spin and is usually as large or larger. The real moments on plutonium, and their order, may be quite different, or they may vanish.", "r²SCAN+U can choose the wrong magnetic order, or give one to a crystal that really has none."], "caution": "The crystal's structure or ground state is in some doubt; see the notes after the results.", "values": {"is_altermagnet": false, "largest_spin_moment_within_a_sphere_μB": 2.1}, "structure": {"cell": {"a": 9.263, "c": 4.486}, "sites": [["Tl", "8h", 0.2018, 0.4168, 0], ["Pu", "2a", 0, 0, 0], ["O", "2b", 0, 0, 0.5], ["O", "8h", 0.1443, 0.8379, 0]], "relaxed_in": "r²SCAN+U (U = 1 eV on Pu)", "starting_structure": "a calculated one from the Alexandria database"}, "ground_state": {"method": "r²SCAN+U", "program": "dft", "energy_above_hull_meV_per_atom": 91, "magnetic_order": "antiferromagnetic"}, "notes_on_the_results": {"notes": ["In the calculated order, spins are opposed in all of the Pu–Pu pairs at 4.49 Å. The real crystal's pattern can be another.", "It isn't an altermagnet, since a translation takes one spin's atoms to the other's, which makes the two spins' bands the same at every k-point. None of the orders that were searched is one.", "The remaining notes are on the crystal's structure and ground state.", "An order of the f orbitals strains the crystal by up to 0.4% and shifts atoms by up to 0.01 Å, which is averaged out in the structure that is given."]}}